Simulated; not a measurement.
{"formula": "CrTa3(PO4)6", "space_group": "R3", "property": "band gap", "method": {"name": "HSE06, without phonons or spin–orbit coupling, but for the values that name the coupling", "program": "dft", "known_error": "In our tests on 44 magnetic insulators of 3d metals, HSE06 missed the measured gap, mostly an edge of absorption, by 0.7 eV on average, and was usually too wide."}, "notes": ["Excitations within a partly filled d shell can absorb light far below this gap.", "That is with the moments along c, and is only an estimate, since a magnet's band edges may be other states in the two methods.", "Coordinates of k are in the reciprocal axes of the conventional cell.", "The remaining notes are on the crystal's structure and ground state.", "r²SCAN+U can choose the wrong magnetic order, or give one to a crystal that really has none."], "caution": "The crystal's structure or ground state is in some doubt; see the notes after the results.", "structure": {"cell": {"a": 8.597, "c": 22.245}, "sites": [["Cr", "3a", 0, 0, 0.0007], ["Ta", "3a", 0, 0, 0.2158], ["Ta", "3a", 0, 0, 0.4986], ["Ta", "3a", 0, 0, 0.7132], ["P", "9b", 0.0041, 0.2795, 0.104], ["P", "9b", 0.0078, 0.7176, 0.6073], ["O", "9b", 0.0115, 0.8194, 0.2649], ["O", "9b", 0.0155, 0.8235, 0.5504], ["O", "9b", 0.0492, 0.2107, 0.7608], ["O", "9b", 0.0576, 0.2098, 0.0511], ["O", "9b", 0.1525, 0.4749, 0.1158], ["O", "9b", 0.1608, 0.4725, 0.8289], ["O", "9b", 0.1818, 0.7223, 0.6156], ["O", "9b", 0.1749, 0.7113, 0.3272]], "relaxed_in": "r²SCAN+U (U = 1 eV on Cr)", "starting_structure": "a guess, made by putting other elements into another crystal's structure, and relaxing or resizing it with learned potentials"}, "values": {"band_gap_eV": 4.78, "gap_type": "direct", "valence_top_at": "zone-boundary point k = (0, 0.5, 1)", "conduction_bottom_at": "zone-boundary point k = (0, 0.5, 1)", "least_direct_gap_eV": 4.78, "band_gap_with_spin_orbit_eV": 4.71, "sizes_of_the_largest_moments_within_atomic_spheres_μB": {"Cr": 2.45}}, "ground_state": {"method": "r²SCAN+U", "program": "dft", "energy_above_hull_meV_per_atom": 0, "band_gap_eV": 3.44, "band_gap_with_spin_orbit_eV": 3.37, "magnetic_order": "ferromagnetic", "kind_of_order_is_decided_in_this_method": false}, "notes_on_the_results": {"notes": ["Both edges belong to the majority spin.", "The gap with spin–orbit coupling is HSE06's, less the 0.07 eV that the coupling takes from the gap in r²SCAN+U on this structure.", "The remaining notes are on the crystal's structure and ground state.", "The magnetic order is undecided, since the lowest states are too close to rank with confidence. The spins lie 8.6 Å or more apart and hardly couple, so they would be paramagnetic at all but the lowest temperatures."]}, "run_times": {"this_property": ["HSE06 single point with band energies (34 atoms, 16 k-points, bands at 3 k-points, spin-polarised): 2.8 min on 16 vCPUs (AMD EPYC)."]}}